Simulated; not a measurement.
{"formula": "TiV2Si6", "space_group": "C222", "property": "orbital make-up of the electronic states", "method": {"name": "r²SCAN, with Löwdin's projections of the states", "program": "our DFT code", "known_error": "In our tests on 61 crystals, our DFT code and VASP agreed within 0.05 eV on a centre and 1 point on a share nine times in ten, but another choice of orbitals often changes a share by 10 to 60% of itself, and typically moves a centre by 0.1 eV, or by 0.3 for an early metal's d and 0.7 for a metal's p."}, "notes": ["Our DFT code projects the states on free atoms' orbitals, made orthogonal by Löwdin's method, and our own script averages over energy, so counts and shares are approximate.", "A shell's centre is the mean energy of the middle 80% of its filled states, over all its element's atoms, and its marks are the means around their 10% and 90% points. Its count includes its share of the bonds, so a formally empty shell has one too.", "Energies are from the Fermi level, and states are counted down to −17 eV. A shell may have gaps between its marks, so its centre is a mean and needn't be a level. Weight in a distant band can pull a mark far out, and the centre too.", "Densities of states are of both spins, and are converged to about 5%, except beside narrow peaks and in dips. Those at the Fermi level are averaged over about 0.1 eV, so beside a steep edge they take in its tail.", "The rest of the states lies in shells that aren't named, such as most elements' outer s, or in no orbital, as between the atoms. Most metals' empty p shells aren't projected on, so their neighbours' counts and shares take in part of that weight."], "values": {"filled_shells": {"Ti 3d": {"electrons_per_atom": 3.3, "centre_eV": -2.16, "lower_mark_eV": -6.5, "upper_mark_eV": -0.5}, "V 3d": {"electrons_per_atom": 4.2, "centre_eV": -2.0, "lower_mark_eV": -5.6, "upper_mark_eV": -0.5}, "Si 3p": {"electrons_per_atom": 2.8, "centre_eV": -4.51, "lower_mark_eV": -9.9, "upper_mark_eV": -1.4}}, "states_at_the_fermi_level_per_eV_per_atom": 0.32, "mean_states_per_eV_per_atom_in_ranges_from_the_fermi_level": {"−1.5 to 0 eV": 0.49, "−0.3 to 0 eV": 0.3, "0 to 0.3 eV": 0.33, "0 to 1.5 eV": 0.3}, "shares_at_the_fermi_level_percent": {"V 3d": 59, "Ti 3d": 19, "Si 3p": 15, "the rest": 7}, "states_at_the_fermi_level_per_eV_per_atom_of_its_element": {"Ti 3d": 0.55, "V 3d": 0.86, "Si 3p": 0.072}}, "structure": {"cell": {"a": 4.602, "b": 7.939, "c": 6.386}, "sites": [["Ti", "2a", 0, 0, 0], ["V", "4k", 0.25, 0.25, 0.6677], ["Si", "4g", 0, 0.3405, 0], ["Si", "8l", 0.2438, 0.4163, 0.3371]], "relaxed_in": "r²SCAN", "starting_structure": "a calculated one, made by putting other elements into a structure from the Materials Project or the Crystallography Open Database and relaxing it with the learned potential PET-OMat"}, "ground_state": {"method": "r²SCAN", "program": "our DFT code", "energy_above_hull_meV_per_atom": 13, "magnetic_order": "none"}, "notes_on_the_results": {"notes": ["Within 1.5 eV of the Fermi level the density of states, per eV and atom and averaged over about 0.1 eV, is highest (1.03) at the lower end of that range. Within 1.5 eV of the Fermi level it is lowest (0.037) at +1.35 eV."]}, "run_times": {"this_property": ["Our DFT code, r²SCAN single point with density of states (9 atoms, 486 k-points, 3,179-point k-mesh for the density of states): 25 s on 16 vCPUs (AMD EPYC)."]}}